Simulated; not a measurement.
{"formula": "Mg3RhIn2", "space_group": "Cmmm", "property": "Bader charges", "method": {"name": "r²SCAN, with Bader's analysis of the density", "program": "our DFT code", "known_error": "In our tests on over 100 crystals, our DFT code's and VASP's mean charges of an element differed by 0.01 e in the median, and by about 0.3 e at most, in perchlorates, where our DFT code's match a calculation with all the electrons."}, "notes": ["Sites are numbered by element in the order of the structure's list, and are given only where an element's atoms differ by 0.05 e or more.", "A Bader charge is not an oxidation state: in a salt it's usually smaller, and in an alloy it also counts how the atoms share the space.", "Our own script averages the atoms' charges, and gives any maximum of the density on a bond between two like atoms of a non-metal or metalloid to those atoms.", "Electrons between the atoms, as in an electride, count as an atom's unless the density has a maximum there."], "structure": {"cell": {"a": 4.343, "b": 13.082, "c": 8.285}, "sites": [["Mg", "4k", 0, 0, 0.237], ["Mg", "8n", 0, 0.3224, 0.2012], ["Rh", "4i", 0, 0.1527, 0], ["In", "2b", 0.5, 0, 0], ["In", "2c", 0.5, 0, 0.5], ["In", "4j", 0, 0.1691, 0.5]], "relaxed_in": "r²SCAN", "starting_structure": "a calculated one from the Alexandria database"}, "values": {"mean_charges_e": {"Mg": 1.52, "Rh": -2.48, "In": -1.04}, "charges_of_unlike_sites_e": {"In1": -1.1, "In2": -1.11, "In3": -0.97}, "mean_basin_volumes_Å3": {"Mg": 6.7, "Rh": 33.5, "In": 32.0}}, "ground_state": {"method": "r²SCAN", "program": "our DFT code", "energy_above_hull_meV_per_atom": 56, "magnetic_order": "none"}, "notes_on_the_results": {"notes": ["The remaining notes are on the crystal's structure and ground state.", "The crystal's relaxation began in space group P2/m with 12 atoms in the primitive cell, and ended within 0.03 Å of the higher symmetry of space group Cmmm."]}, "run_times": {"this_property": ["Our DFT code, r²SCAN single point with Bader charges (12 atoms, 400 k-points): 14 s on 16 vCPUs (AMD EPYC)."]}}